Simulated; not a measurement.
{"formula": "Ti2AuZn", "space_group": "Pmmm", "property": "optical response and colour of a metal", "method": {"name": "r²SCAN", "program": "dft", "known_error": "In our tests on 21 metals, its reflectance near 633 nm missed the measured one by 4 percentage points in the median, but by 19 to 28 in copper, TiN and AuAl₂, and in an earlier test by 38 in VN."}, "notes": ["The spectrum is that of independent particles, without local fields or spin–orbit coupling. The free electrons' damping isn't calculated, but taken as 0.1 eV. The transitions between bands are smeared by 0.1 eV, and their lifetimes, which would smooth peaks and dips, are left out.", "A reflectance is a flat surface's at normal incidence, and the colour is that of its mirror reflection in daylight. They and ε are means over polarisations. The film is free-standing and has that mean ε, and the sunlight is AM1.5G. The sphere is far smaller than the wavelength, and a value for a range is a mean over photon energy.", "r²SCAN puts the filled d bands of Au too high, so any transitions from them begin too low, in a true metal by some tenths of an eV. These are the figures of the magnetic order that is given, and can change much with that order. The plasma energy and colour can be far off if the moments are false.", "The lowest plasmon is taken as the first energy at which ε₁ rises through zero with an ε₂ under 2, or under 5 if that zero is sharp. The strongest peak of energy loss can lie far higher. Over 8 eV ε₁ often grazes zero, so the plasmon can be many eV wide, and another zero could have counted. Its energy hasn't been tested against measurement.", "The remaining notes are on the crystal's structure and ground state.", "r²SCAN can give a metal moments that are too large, or that the real one lacks, and can choose the wrong order."], "caution": "The crystal's structure or ground state is in some doubt; see the notes after the results.", "values": {"unscreened_plasma_energy_of_free_electrons_eV": 4.3, "least_unscreened_plasma_energy_over_polarisations_eV": 3.45, "polarisation_of_plasmon_and_onset": "along a", "lowest_plasmon_eV": 13.58, "interband_onset_eV": null, "reflectance_percent": {"450 nm": 52, "550 nm": 50, "633 nm": 49, "650 nm": 50}, "permittivity_at_633_nm": {"ε1": -0.25, "ε2": 15}, "interband_ε2": {"0.5 eV": 64, "0.75 eV": 42, "1 eV": 29, "1.25 eV": 25, "1.5 eV": 20, "2 eV": 15, "3 eV": 12, "5 eV": 7.3}, "plasmonic_quality_−ε1/ε2_at_633_nm": 0.02, "colour_CIELAB": {"L*": 76, "a*": 0, "b*": -2, "C*": 2}, "sunlight_absorbed_by_an_opaque_piece_percent": 41, "daylight_through_a_10_nm_film_percent": 27, "width_of_hyperbolic_range_eV": 0.0, "absorption_of_a_small_sphere_in_water_um2_per_um3": {"400 to 700 nm": 18, "700 to 1350 nm": 6.3}, "mean_interband_ε2_from_800_to_2500_nm": 33}, "structure": {"cell": {"a": 2.887, "b": 3.923, "c": 5.702}, "sites": [["Ti", "2q", 0, 0, 0.2577], ["Au", "1f", 0.5, 0.5, 0], ["Zn", "1h", 0.5, 0.5, 0.5]], "relaxed_in": "r²SCAN", "starting_structure": "a calculated one from the Alexandria database"}, "ground_state": {"method": "r²SCAN", "program": "dft", "energy_above_hull_meV_per_atom": 27, "magnetic_order": "antiferromagnetic"}, "notes_on_the_results": {"notes": ["The free electrons' plasma energy is 4.30 eV (4.9 along a, 3.5 along b and 4.4 along c). The plasmon is given for light polarised along a, where the crystal conducts best. That polarisation's ε₁ first rises through zero at 1.88 eV, but with an ε₂ of 13 that is too damped to count as a plasmon. The lowest zero that is sharp, or has little loss, is the plasmon at 13.58 eV.", "Up to 8 eV, the mean ε₂ of the transitions between bands has a local peak of 11 at 6.0 eV. For light polarised along a, the ε₂ of the transitions between bands is already over 1 at 0.3 eV, the lowest energy that is looked at, so no onset is given. A clear window, in which it stays under 1 just above the plasmon, is looked for only where the plasmon lies under 5 eV.", "At 633 nm, by axis, ε is 1.3 + 14i along a, −2.1 + 16i along b and 0.06 + 15i along c. Depending on the polarisation, it reflects 46% along a, 53% along b and 49% along c, a contrast of 7 points.", "Between 0.5 and 5 eV, a small sphere of it in water absorbs with its most prominent peak at 4.01 eV, where its cross-section for each volume is 52 μm² per μm³ and ε is 0.28 + 4.5i for the polarisation that absorbs most. The sphere's plasmon needs ε₁ near −3.5 and a small ε₂.", "From 5.59 eV to 6.44 eV, ε₁ is negative for one polarisation and positive for another, and that is the widest of several such stretches. But to count as hyperbolic it has to be larger in size than ε₂ in both, and no such range is 0.05 eV wide. Within that stretch it comes nearest at 6.05 eV, where ε is −3.0 + 9.2i along a, 3.6 + 11i along b and −2.2 + 14i along c.", "The remaining notes are on the crystal's structure and ground state.", "The crystal's relaxation began in space group P4/mmm with 4 atoms in the primitive cell, and didn't keep that symmetry.", "The pattern of the opposed spins is in doubt, since the order that was lowest in rougher runs seems to lack a change of structure by which the ground state gained.", "Against the structure on which the magnetic orders were first compared, the lowest one's relaxation strains the crystal by up to 17.6%."]}, "run_times": {"this_property": ["r²SCAN single point with independent-particle optics (8 atoms, 1,728 k-points, 117 bands, k·p interpolation between the k-points, spin-polarised): 89 s on 16 vCPUs (AMD EPYC)."]}}